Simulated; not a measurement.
{"property": "capture of carriers at a defect's level", "host": "α-Al₂O₃", "formula": "Al2O3", "space_group": "R-3c", "defect": "Sc on a site of Al", "symbol": "Sc_Al", "level": "(0/-1)", "series": ["Capture at the levels of Sc_Al in α-Al₂O₃", "Capture at the (0/-1) level of Sc_Al in α-Al₂O₃, alone and with a neighbouring defect", "Capture at the (0/-1) level of defects on a site of Al in α-Al₂O₃", "Capture at the (0/-1) level of Sc on a cation's site, in several hosts"], "method": "Every value is calculated by DFT, and not measured, in our plane-wave PAW DFT code. Each is under its method's name: the screened hybrid HSE06; DD-r²SCAN, which is r²SCAN with a share of 1/ε∞ = 0.322 of unscreened exact exchange; the middle-range hybrid HISS; or plain r²SCAN, whose gap is too narrow. The cell has 190 sites, on r²SCAN's lattice, with one mean-value k-point and smooth cutoffs centred on 510 eV (HSE06 and HISS) and 540 eV (DD-r²SCAN and r²SCAN). Each charge's start came from a search of many sites, shapes and spins in r²SCAN and HSE06. HSE06 relaxed those starts. To find two states that a downhill path joins, one charge's structure is then given the other charge and relaxed. Each method relaxed both states at those spins, and followed each along the line through the minima, with closed shells kept unpolarised. Lower electronic states were searched for at both minima's structures, and not at the other points. The points take a looser SCF tolerance than the default, which moved a test's energy by under 0.2 meV. Where the carrier leaves its orbital on the defect, the difference of the two curves is extended as a straight line. Levels have Kumagai and Oba's correction (Phys. Rev. B 89, 195205), and count from that method's own band edges. The ions beyond the cell are added, as a second vibration that a point charge displaces, to the relaxation energies, Huang–Rhys factors, light, barriers and cross-sections. Cross-sections follow Alkauskas, Yan and Van de Walle (Phys. Rev. B 90, 075202), on each method's anharmonic curves. All take HSE06's electron–phonon coupling with the bands within 26 meV of the edge, uncorrected for the cell's charge, and a point charge's Sommerfeld factor at HSE06's harmonic mean mass. That analysis is by our own code. There is no spin–orbit coupling, dispersion term, vibrational entropy or narrowing of the gap by vibrations.", "lab_check": {"result": "This kind missed most of the marks that were set before it was compared with measurements. Only its levels passed. The figures are HSE06's, mostly for Si, Ge and GaN, and no gate oxide or silicon nitride was checked.", "levels": "Passed in HSE06 and DD-r²SCAN, and missed in the other two. 55 of 57 were found, and missed by 0.13 eV on average (10% of the gap), and by up to 0.67. DD-r²SCAN's missed by 0.13, HISS's by 0.18 and r²SCAN's by 0.28. Differences within a host missed by 0.14 eV, which is 90% of their mean size, though those over 0.2 eV had the right sign in 93% of pairs. The only three in oxides (Ga₂O₃ and ZnO) were all about 0.4 eV too shallow (34 to 71% of their depth). HSE06's gaps of GaN and AlN are 8% too narrow, and the other hybrids' 5 to 16% too wide. Oxides' gaps may be further off.", "relaxation_energies": "Missed. 20 were too large by 0.17 eV on average (53% of the measured mean), as an offset and not a factor, and the other hybrids' were larger still. In GaN about 0.07 eV of that comes from how the measured ones are defined. Changes within a host were good to 28%, and those over 0.1 eV had the right sign in 96% of pairs. Ten phonon energies were 37% too low, largely as they leave out the ions beyond the cell.", "light": "Missed. All 16 energies were too low, by 0.45 eV on average (17%; DD-r²SCAN's missed by 12% and HISS's by 11%) and by up to 1.3 in ZnO, though changes over 0.2 eV within a host all had the right sign. Ten widths in GaN were within 11% on average, but their order was unreliable.", "cross_sections": "Missed badly. 30 of 44 got a value. The 16 that release under three times their relaxation energy were off by a median factor of 10, and by up to 10⁵. The other 14 were off by a median factor of about 6,000, and by up to 10¹⁰ or more, nearly all too low, as were all 7 at attractive centres.", "barriers": "Missed. The cross-sections' own had a value for only 11, which missed by 0.02 eV on average, or as much as their size. Of the 16 classical barriers on the curves, 8 were under 0.1 eV, and the rest were 0.12 to 2.3 eV. So a high barrier or a small cross-section here doesn't show that the real capture is slow."}, "known_error": "A random sample, of 69 levels of 25 defects, was repeated in HSE06 in a cell about twice as large, at one k-point. In gaps over 2 eV the levels moved by 0.3% of the gap on average, the relaxation energies by 1.5% of their mean and the barriers by 5% of theirs. In narrower gaps those were 1.3%, 7% and 27%, the last mostly in a few cases. Cross-sections typically moved under twofold, but at worst by over 10⁵ (in Ge). By the later, fuller set of those repeats, about one in nine distances between the minima, and one in seven Huang–Rhys factors, moved by 10% or more. Searching 26 crossings in all coordinates changed their barriers by about 20% of their mean, and lowered 5 by over 0.1 eV. In a small cell, VASP's HSE06 repeated 172 sums of the two relaxation energies to 0.3% of their mean in the wider gaps, and to 0.5% in the narrower. In one more it ended in another electronic state, and was 55% higher. A barrier that rests on an extended curve is rough. Searching 47 defects again, with three times the random moves, found a state that was over 0.1 eV lower at 5 of their 154 stable charges (3%), all in oxides.", "definitions": "Q is the mass-weighted distance along the straight line from the higher charge's minimum (x = 0) to the lower's (x = 1). A charge's relaxation energy is its energy at the other's structure above its own minimum. Its phonon energy is from the cell's curvature along Q about that minimum, and its Huang–Rhys factor counts the phonons in its relaxation. A barrier on the curves is the least classical energy at which the two states meet, with the carrier at its band's edge. Tunnelling or a crossing off the line can make a real activation energy far lower, and a repulsive centre's field adds to it. Marcus's is (released − λ)²/4λ, for the mean relaxation energy λ, where the two are within twofold. A capture is inverted if it releases more than the final charge's relaxation energy. Light's energies are vertical ones, between the level and that band's edge. They're given where they lie in the gap and both charges keep the carrier on the defect, and don't show that it glows. A width is at half height, for a Gaussian. It takes one vibration along the line for all those in the cell, and so is narrower than they would give wherever soft and stiff ones both take part. A cross-section is for direct capture by many phonons alone, into one final structure, and is the coefficient over √(3kT/m), with the density-of-states mass. It leaves out capture through excited or hydrogen-like states, other vibrations, Auger capture and light, so a real one can be far larger. The carrier is taken to be in its band, though many oxides trap holes by themselves. A host's atom between the sites, with an empty site beside it, has sometimes just swung aside by about 1 Å, with its bonds whole. A small v is a vacancy.", "notes_with_values_in_HSE06_unless_they_name_another_method": ["Some of these results are doubtful; see the notes after them."], "band_gap_eV": {"HSE06": 8.11, "DD-r²SCAN": 10.15, "HISS": 9.45, "r²SCAN": 7.15}, "level_above_valence_band_eV": {"HSE06": 7.65, "DD-r²SCAN": 8.65, "HISS": 8.2, "r²SCAN": 6.87}, "distance_between_the_minima_u½Å": {"HSE06": 1.05, "DD-r²SCAN": 1.11, "HISS": 1.1, "r²SCAN": 1.1}, "longest_move_of_an_atom_Å": {"HSE06": 0.09, "DD-r²SCAN": 0.12, "HISS": 0.11, "r²SCAN": 0.09}, "part_of_each_relaxation_energy_from_ions_beyond_the_cell_eV": 0.39, "states": [{"charge": 0, "net_spin_μB": 0, "structure_in_HSE06": "One Sc lies on a 6-fold site of Al, with 6 O at 1.98 to 2.12 Å.", "relaxation_energy_eV": {"HSE06": 1.14, "DD-r²SCAN": 1.24, "HISS": 1.25, "r²SCAN": 1.09}, "phonon_energy_meV": {"HSE06": 76, "DD-r²SCAN": 77, "HISS": 78, "r²SCAN": 70}, "Huang_Rhys_factor": {"HSE06": 13.0, "DD-r²SCAN": 15.0, "HISS": 15.0, "r²SCAN": 14.0}}, {"charge": -1, "net_spin_μB": 1, "structure_in_HSE06": "One Sc lies on a 6-fold site of Al, with 6 O at 2.04 to 2.19 Å.", "relaxation_is_a_rough_one_from_an_extended_curve_in": "HSE06 and r²SCAN", "relaxation_energy_eV": {"HSE06": 1.09, "DD-r²SCAN": 1.22, "HISS": 1.23, "r²SCAN": 0.96}, "phonon_energy_meV": {"HSE06": 74, "DD-r²SCAN": 75, "HISS": 76, "r²SCAN": 66}, "Huang_Rhys_factor": {"HSE06": 13.0, "DD-r²SCAN": 15.0, "HISS": 15.0, "r²SCAN": 12.0}}], "electron_capture": {"reaction": "Sc_Al(0) + e⁻ → Sc_Al(-1)", "centre": "neutral", "energy_released_eV": {"HSE06": 0.46, "DD-r²SCAN": 1.49, "HISS": 1.25, "r²SCAN": 0.28}, "barrier_rests_on_an_extended_curve_in": "HISS and r²SCAN", "barrier_on_the_curves_eV": {"DD-r²SCAN": 0.02, "HISS": 0.0}, "Marcus's_barrier_eV": {"HSE06": 0.1, "DD-r²SCAN": 0.01, "HISS": 0.0, "r²SCAN": 0.14}, "emitted_light_eV": {"DD-r²SCAN": 0.28}, "absorbed_light_that_frees_the_carrier_eV": {"HSE06": 1.61, "DD-r²SCAN": 2.74, "HISS": 2.5, "r²SCAN": 1.37}, "direct_multiphonon_cross_section_at_300_K_cm²": {"HSE06": 1.4e-15, "DD-r²SCAN": 1.8e-14, "HISS": 2.2e-14, "r²SCAN": 5.3e-16}, "its_range_among_the_hybrids_in_decades": 1.2, "in_HSE06": {"coupling_eV_per_u½Å": 0.14, "coupling_taken_at": "Sc_Al(-1)", "Sommerfeld_factor_at_300_K": 1.0, "coefficient_at_300_K_cm³_per_s": 2.6e-08, "cross_section_cm²": {"150 K": 1.7e-15, "450 K": 1.5e-15}, "its_activation_energy_near_300_K_eV": 0.0}}, "hole_capture": {"reaction": "Sc_Al(-1) + h⁺ → Sc_Al(0)", "centre": "attractive", "energy_released_eV": {"HSE06": 7.65, "DD-r²SCAN": 8.65, "HISS": 8.2, "r²SCAN": 6.87}, "barrier_on_the_curves_eV": {"HSE06": "over 2.5", "DD-r²SCAN": "over 2.5", "HISS": "over 2.5", "r²SCAN": "over 2.5"}, "Marcus's_barrier_eV": {"HSE06": "over 2.5", "DD-r²SCAN": "over 2.5", "HISS": "over 2.5", "r²SCAN": "over 2.5"}, "emitted_light_eV": {"HSE06": 6.51, "DD-r²SCAN": 7.41, "HISS": 6.95, "r²SCAN": 5.78}, "its_width_at_0_K_eV": {"HSE06": 0.74, "DD-r²SCAN": 0.77, "HISS": 0.77, "r²SCAN": 0.72}, "absorbed_light_that_frees_the_carrier_eV": {"DD-r²SCAN": 9.87, "HISS": 9.43}, "doubts_on_the_cross_section": "In HSE06 the capture releases over three times its relaxation energy, where one vibration gives far too little, and other routes usually take over. An attractive centre often captures much faster through its hydrogen-like states.", "direct_multiphonon_cross_section_at_300_K_cm²": {"HSE06": "under 1e-24", "DD-r²SCAN": "under 1e-24", "HISS": "under 1e-24", "r²SCAN": "under 1e-24"}, "in_HSE06": {"coupling_eV_per_u½Å": 0.11, "coupling_taken_at": "Sc_Al(-1)", "Sommerfeld_factor_at_300_K": 15.0}}, "agreement_between_methods": {"the_level_lies": {"in the gap's upper half": "HSE06, DD-r²SCAN, HISS and r²SCAN"}, "the_lower_barrier_on_the_curves_is": {"the electron's": "HSE06, DD-r²SCAN, HISS and r²SCAN"}, "the_electron's_capture_is": {"not inverted": "HSE06 and r²SCAN", "inverted": "DD-r²SCAN and HISS"}, "the_hole's_capture_is": {"inverted": "HSE06, DD-r²SCAN, HISS and r²SCAN"}, "range_of_λ_among_the_hybrids_as_percent_of_its_mean": 10}, "atoms_in_HSE06": {"orbital_that_takes_the_carrier": "By Löwdin's projections at x = 0.5 and one k-point, which can make like atoms differ, it has 84% on Sc1 (mostly d), and 1% on the half of the atoms that is furthest from the defect.", "bonds_and_near_distances_that_change_most_Å_from_0_to_-1": ["O2–Sc1 1.975 → 2.059", "O6–Sc1 2.118 → 2.192", "O4–Sc1 2.118 → 2.190", "O3–Sc1 1.975 → 2.041", "O1–Sc1 1.975 → 2.040", "O5–Sc1 2.118 → 2.182"], "columns": "atom | place at x = 0, in Å from the defect's middle | move to x = 1, in Å | moments at x = 0 and 1, in μB | Bader charges likewise", "nearest_atoms": ["Sc1 | 0.00 0.00 0.00 | 0.01 0.00 0.03 | 0.00 0.70 | 2.13 1.59", "O1 | 0.80 1.63 0.78 | 0.03 0.08 -0.01 | 0.00 0.02 | -1.64 -1.68", "O2 | -1.81 -0.12 0.78 | -0.09 -0.02 0.00 | 0.00 0.03 | -1.63 -1.69", "O3 | 1.01 -1.51 0.78 | 0.05 -0.08 -0.01 | 0.00 0.02 | -1.64 -1.68", "O4 | -0.73 1.32 -1.49 | -0.02 0.04 -0.02 | 0.00 0.02 | -1.66 -1.69", "O5 | -0.79 -1.29 -1.48 | -0.03 -0.03 -0.02 | 0.00 0.01 | -1.66 -1.69", "O6 | 1.51 -0.03 -1.49 | 0.05 -0.01 -0.03 | 0.00 0.02 | -1.66 -1.70"]}, "curves_in_HSE06": {"columns": "x | Q in u½Å | the cell's energy in eV above its own minimum, of Sc_Al(0) | of Sc_Al(-1). Brackets mark a point that the curve leaves out, as one charge's electrons are changing their state there or before it, and a dash one that wasn't obtained.", "points": ["-1.80 | -1.89 | 2.606 | –", "-1.33 | -1.40 | 1.405 | –", "-0.88 | -0.92 | 0.605 | –", "-0.43 | -0.45 | 0.144 | (1.089)", "0.00 | 0.00 | 0.000 | (0.666)", "0.25 | 0.26 | 0.048 | 0.401", "0.50 | 0.53 | 0.190 | 0.182", "0.75 | 0.79 | 0.424 | 0.045", "1.00 | 1.05 | 0.749 | 0.000", "1.44 | 1.52 | 1.528 | 0.139", "1.91 | 2.02 | 2.665 | 0.596", "2.40 | 2.53 | 4.146 | 1.395", "2.92 | 3.08 | 6.042 | 2.594"]}, "host_crystal": {"primitive_cell_Å": ["-4.7596 0.0000 0.0000", "2.3798 -4.1219 0.0000", "-2.3798 1.3740 4.3321"], "supercell_matrix": [[-2, -3, -1], [0, 2, -1], [3, 0, -1]], "nearest_image_Å": 12.7, "means_over_directions_in_r²SCAN": {"optical_permittivity": 3.1, "static_permittivity": 10.1, "mean_longitudinal_optical_phonon_meV": 108}, "masses_of_one_band_and_valley_in_HSE06": {"electron": {"density_of_states": 0.38, "harmonic_mean": 0.38}, "hole": {"density_of_states": 2.1, "harmonic_mean": 0.9}}}, "notes_on_the_results": {"notes_with_values_in_HSE06_unless_they_name_another_method": ["In HISS the carrier changes its orbital on the defect between the minima. The curves keep to one orbital, so barriers beyond that change are less sure."]}, "run_times": ["HSE06 relaxation and search for lower electronic states in our DFT code, 3 runs (190 atoms): 18 to 39 s each on one H100.", "HSE06 in our DFT code: both charges' relaxations, the points of both curves, and the searches for lower electronic states (190 atoms): 172 s on one H100.", "HSE06 relaxation of the perfect supercell, and band edges in the primitive cell, in our DFT code (190 atoms): 22 s on one H200.", "HSE06 electron–phonon couplings with the band edges in our DFT code (190 atoms): 135 s on one H100.", "DD-r²SCAN in our DFT code: both charges' relaxations, the points of both curves, and the searches for lower electronic states (190 atoms): 302 s on one H100.", "DD-r²SCAN relaxation of the perfect supercell, and band edges in the primitive cell, in our DFT code (190 atoms): 14 s on one H200.", "HISS in our DFT code: both charges' relaxations, the points of both curves, and the searches for lower electronic states (190 atoms): 384 s on one H100.", "HISS relaxation of the perfect supercell, and band edges in the primitive cell, in our DFT code (190 atoms): 28 s on one H200.", "r²SCAN in our DFT code: both charges' relaxations, the points of both curves, and the searches for lower electronic states (190 atoms): 763 s on 32 vCPUs (AMD EPYC 9755).", "r²SCAN relaxation of the perfect supercell, and band edges in the primitive cell, in our DFT code (190 atoms): 12 s on 32 vCPUs (AMD EPYC)."]}